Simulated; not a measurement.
{"formula": "VPd8In2", "space_group": "C2/m", "property": "altermagnetism and spin splitting", "method": {"name": "r²SCAN", "program": "dft", "known_error": "Its classing of a given order agreed with a second analysis for all 137 antiferromagnets in our tests, so it is as sure as the calculated order and structure."}, "notes": ["The remaining notes are on the crystal's structure and ground state.", "r²SCAN can give a metal moments that are too large, or that the real one lacks, and can choose the wrong order."], "values": {"is_altermagnet": false, "largest_spin_moment_within_a_sphere_μB": 1.86}, "structure": {"cell": {"a": 14.112, "b": 4.059, "c": 6.317, "beta": 107.39}, "sites": [["V", "2a", 0, 0, 0], ["Pd", "4i", 0.0933, 0, 0.4458], ["Pd", "4i", 0.1748, 0, 0.9124], ["Pd", "4i", 0.3631, 0, 0.8207], ["Pd", "4i", 0.4613, 0, 0.2706], ["In", "4i", 0.2809, 0, 0.3449]], "relaxed_in": "r²SCAN", "starting_structure": "a calculated one from the Alexandria database"}, "ground_state": {"method": "r²SCAN", "program": "dft", "energy_above_hull_meV_per_atom": 67, "magnetic_order": "antiferromagnetic"}, "notes_on_the_results": {"notes": ["In the calculated order, spins are opposed in all of the V–V pairs at 4.06 Å. The real crystal's pattern can be another.", "It isn't an altermagnet, since a translation takes one spin's atoms to the other's, which makes the two spins' bands the same at every k-point. None of the orders that were searched is one."]}}